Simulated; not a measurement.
{"formula": "Cs2BaUSe4", "space_group": "P2/m", "property": "relaxed structure and formation energy", "method": {"name": "r²SCAN+rVV10", "program": "dft", "known_error": "On compounds of Pa to Cm in our tests, with or without rVV10, it missed over 50 measured formation enthalpies by 0.07 to 0.08 eV per atom and 147 volumes by 2.2% on average. Its competing phases and elements may have used any of our builds. Put on one zero, their energies agreed within 0.13 meV per atom in nine of ten, but about one magnetic run in fifty ended in another state."}, "notes": ["A learned potential took the relaxation's first steps, and DFT finished it. No distortion of lower symmetry was looked for, except any that an order of spins or orbitals brings, so the crystal may be unstable against one.", "The values with spin–orbit coupling rest on a further run, with no atom moved and the spins started along c. All the others leave it out. With Pa to Cm we haven't tested the coupling's effect on the formation energy against measurement, and it can differ much between functionals and between programs.", "The hull is built from a list of measured and predicted phases of these elements, in the same method. Most of those were relaxed by a learned potential and then loosely by DFT, which in a few left the potential's cell as it was.", "In our tests the cohesive energies of Th to Cm missed by up to 1 eV per atom.", "A label such as Cs1 counts that element's sites, in the structure's order.", "The formation energy is relative to bcc Cs, bcc Ba, α-U and trigonal Se.", "Our list of phases has no other structure of this formula, so none was compared.", "A partly filled 5f shell has several states in r²SCAN, and a calculation can end in one that is up to 0.1 eV per atom above the lowest, with another gap and another ranking of the magnetic orders.", "The moments on uranium are the spins alone, without the orbital moment, which opposes the spin and is usually as large or larger. The real moments on uranium, and their order, may be quite different, or they may vanish.", "Uranium has no stable isotope, so this crystal is radioactive.", "r²SCAN+rVV10 can choose the wrong magnetic order, or give one to a crystal that really has none."], "caution": "Some of these results are doubtful; see the notes after them.", "structure": {"cell": {"a": 7.911, "b": 4.467, "c": 8.66, "beta": 107.17}, "sites": [["Cs", "1a", 0, 0, 0], ["Cs", "1e", 0.5, 0.5, 0], ["Ba", "1f", 0, 0.5, 0.5], ["U", "1g", 0.5, 0, 0.5], ["Se", "2m", 0.2726, 0, 0.6945], ["Se", "2n", 0.2969, 0.5, 0.3114]], "relaxed_in": "r²SCAN+rVV10", "before_relaxation": {"source": "a calculated one from the Alexandria database", "space_group": "P2/m", "cell": {"a": 8.028, "b": 4.505, "c": 8.744, "beta": 107.27}, "sites": [["Cs", "1a", 0, 0, 0], ["Cs", "1e", 0.5, 0.5, 0], ["Ba", "1f", 0, 0.5, 0.5], ["U", "1g", 0.5, 0, 0.5], ["Se", "2m", 0.2736, 0, 0.693], ["Se", "2n", 0.3008, 0.5, 0.3151]]}}, "values": {"formation_energy_eV_per_atom": -1.777, "energy_above_hull_meV_per_atom": 0, "cohesive_energy_eV_per_atom": 4.35, "band_gap_eV": 0.55, "gap_is_direct": false, "least_direct_gap_eV": 0.8, "density_g_per_cm3": 5.44, "volume_Å3_per_atom": 36.55, "magnetic_order": "ferromagnetic", "kind_of_order_is_decided_in_this_method": false, "net_moment_μB_per_formula_unit": 2.0, "formation_energy_with_spin_orbit_eV_per_atom": -1.778, "band_gap_with_spin_orbit_eV": 0.49, "dimensions_of_bonding": 3, "is_polar": false, "nearest_neighbours_Å": {"U–Se": 2.8, "Ba–Se": 3.21, "Cs–Se": 3.52}, "neighbours": {"Cs1": "6 Se (4 at 3.75 and 2 at 3.88 Å) [CsSe₆ octahedron, angles 73 to 107°]", "Cs2": "6 Se at 3.52 Å", "Ba": "6 Se (4 at 3.21 and 2 at 3.23 Å) [BaSe₆ octahedron, angles 78 to 102°]", "U": "6 Se (2 at 2.80 and 4 at 2.95 Å) [USe₆ octahedron, angles 81 to 99°]", "Se1": "1 U at 2.80 Å, 2 Ba at 3.21 Å and 3 Cs (2 at 3.52 and 1 at 3.88 Å)", "Se2": "2 U at 2.95 Å, 1 Ba at 3.23 Å and 3 Cs (1 at 3.52 and 2 at 3.75 Å)"}, "lowest_mixture_of_other_formulas": [{"formula": "Cs3Ba2USe6", "space_group": "C2/m", "share_of_atoms": 0.75, "formation_energy_eV_per_atom": -1.824, "structure_is_from": "Alexandria"}, {"formula": "CsUSe2", "space_group": "P6_3/mmc", "share_of_atoms": 0.25, "formation_energy_eV_per_atom": -1.624, "structure_is_from": "Alexandria"}], "energy_above_that_mixture_meV_per_atom": -2}, "notes_on_the_results": {"notes": ["Another state ties with parallel spins, which are shown by convention.", "Through its 6 Se, Ba shares edges with 2 Ba and 4 U. Through its 6 Se, U shares edges with 4 Ba and 2 U. That count leaves out Cs.", "The relaxed crystal is itself among the listed phases, one from Alexandria.", "The magnetic order is undecided, since the lowest states are too close to rank with confidence.", "The band gap is indirect, from Γ to the zone-boundary point k = (0, 0.5, 0.5). Both edges of the gap belong to the majority spin. The least direct gap within one spin lies at a point near k = (0.43, 0, −0.2). r²SCAN puts the filled 5f levels of uranium too high and the empty ones too low, so the real gap may be much wider than r²SCAN's. Here k is in the reciprocal axes of the conventional cell."]}, "run_times": {"relaxation_and_ground_state": ["The learned potential PET-OMat, first guess at the structure, which DFT may not use (8 atoms): 7 s on 4 vCPUs (AMD EPYC).", "r²SCAN+rVV10 single point, 11 runs (8 atoms): from 15 s (48 k-points, light settings) to 44 s (64 k-points, spin-polarised, light settings) on 4 vCPUs (Intel Xeon), summing to 6.7 min.", "r²SCAN+rVV10 single point, 12 runs (spin-polarised): from 11 s (16 atoms, 24 k-points, light settings) to 36 s (32 atoms, 18 k-points, light settings) on 16 vCPUs, summing to 4.0 min.", "r²SCAN+rVV10 relaxation, 3 runs (spin-polarised): from 3.5 min (8 atoms, 140 k-points, 2 steps) to 5.0 min (16 atoms, 70 k-points, 2 steps) on 16 vCPUs, summing to 13 min.", "r²SCAN+rVV10 single point with band energies, 3 runs (8 atoms, spin-polarised): from 20 s (140 k-points, bands at 42 k-points) to 33 s (140 k-points, bands at 139 k-points) on 16 vCPUs (Intel Xeon), summing to 74 s.", "r²SCAN+rVV10+SOC single point with band energies (8 atoms, 48 k-points, bands at 17 k-points): 30 s on 16 vCPUs (Intel Xeon).", "Together these used 5.4 vCPU-hours."]}}